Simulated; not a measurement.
{"formula": "Ba2PbIrO6", "space_group": "C2/m", "property": "Mössbauer parameters", "of": {"nucleus": "193Ir"}, "method": {"name": "r²SCAN", "program": "dft", "known_error": "These runs use the DFT code's usual PAW data, as the ground state did."}, "notes": ["The hyperfine field rests on the calculated magnetic order, leaves out its orbital and dipolar parts, which can be as large, and isn't given as a value. It has hardly been tested at this nucleus, and may be several times off.", "Spin–orbit coupling is left out, which can move the gradients at and beside Pb and Ir. In our tests it moved some heavy elements' by next to nothing, and Bi's in Bi₂Se₃ by over half.", "The gradients are those of the magnetic state, whose order, uneven filling of the orbitals or slight distortion can give a site a gradient or an asymmetry that the structure's symmetry forbids.", "The gradient at Ir depends on how its open d shell is filled, which spin–orbit coupling, left out here, can change. In our tests on four salts of Fe with nearly degenerate d orbitals, the splittings were mostly 1.6 to 3 times too large.", "The remaining notes are on the crystal's structure and ground state.", "The ground state's two gaps alone don't show whether spin–orbit coupling has inverted the bands.", "With spin–orbit coupling a gap in r²SCAN is usually too narrow, unless the bands are inverted, so it needn't be nearer the real one than the gap without.", "The magnetic orders were compared without spin–orbit coupling, which is strong on Ir, and can change which is lowest.", "r²SCAN can choose the wrong magnetic order, or give one to a crystal that really has none."], "caution": "The crystal's structure or ground state is in some doubt; see the notes after the results.", "values": {"sites": {"Ir": {"isomer_shift_mm_per_s": 0.77, "quadrupole_splitting_mm_per_s": 0.33, "Vzz_1e21_V_per_m2": 1.99, "asymmetry": 0.62, "Vzz_axis": "along b", "contact_hyperfine_field_T": null}}}, "structure": {"cell": {"a": 10.423, "b": 6.004, "c": 6.185, "beta": 124.68}, "sites": [["Ba", "4i", 0.2459, 0, 0.7393], ["Pb", "2a", 0, 0, 0], ["Ir", "2d", 0, 0.5, 0.5], ["O", "4i", 0.2816, 0, 0.2068], ["O", "8j", 0.0432, 0.2726, 0.327]], "relaxed_in": "r²SCAN", "starting_structure": "a calculated one, made by putting other elements into a structure from the Materials Project or the Crystallography Open Database and relaxing it with the learned potential PET-OMat"}, "ground_state": {"method": "r²SCAN", "program": "dft", "energy_above_hull_meV_per_atom": 32, "magnetic_order": "antiferromagnetic"}, "notes_on_the_results": {"notes": ["The parameters are for atoms at rest. Velocities are for the γ ray of 73 keV. The splitting has the sign of eQVzz, for the ground level's tabulated quadrupole moment Q of +751 mb (Stone, IAEA, INDC(NDS)-0833, 2021).", "At Ir the calculation gives a contact hyperfine field of size 87.6 T.", "By Löwdin's projections in the DFT code, Ir's d orbitals hold 6.55 electrons, and dxy + dx²−y² − (dxz + dyz)/2 − dz² is +0.01, with z along the axis of Vzz. These counts move charge from anions to cations, so they compare only between sites with like neighbours, and to about 0.03 electron. A positive imbalance makes Vzz more positive, but uneven p orbitals, which aren't counted, often outweigh it.", "The isomer shift is against Ir metal, from the density at the nucleus by a straight line that is fitted to the measured shifts of 7 sites. So few sites make the known error itself unsure, and five of them are complex ions, which we calculated in salts of our own choice.", "The remaining notes are on the crystal's structure and ground state.", "Without a U, the gap in r²SCAN of a compound with moments on an open d shell can be several times too narrow."]}, "run_times": {"this_property": ["r²SCAN single point with electric field gradients (20 atoms, 108 k-points, spin-polarised): 68 s on 4 vCPUs (Intel Xeon).", "r²SCAN single point (20 atoms, 108 k-points, spin-polarised): 51 s on 16 vCPUs (Intel Xeon).", "Together these used 18 vCPU-minutes."]}}